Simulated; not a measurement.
{"formula": "Rh", "space_group": "Fm-3m", "property": "Bader charges", "method": {"name": "r²SCAN, with Bader's analysis of the density", "program": "our DFT code", "known_error": "In our tests on over 100 crystals, our DFT code's and VASP's mean charges of an element differed by 0.01 e in the median, and by about 0.3 e at most, in perchlorates, where our DFT code's match a calculation with all the electrons."}, "notes": ["A Bader charge is not an oxidation state: in a salt it's usually smaller, and in an alloy it also counts how the atoms share the space.", "Our own script averages the atoms' charges, and gives any maximum of the density on a bond between two like atoms of a non-metal or metalloid to those atoms.", "Electrons between the atoms, as in an electride, count as an atom's unless the density has a maximum there."], "caution": "The crystal's structure or ground state is in some doubt; see the notes after the results.", "values": {"mean_charges_e": {"Rh": 0.0}, "mean_basin_volumes_Å3": {"Rh": 13.7}}, "structure": {"cell": {"a": 3.8}, "sites": [["Rh", "4a", 0, 0, 0]], "relaxed_in": "r²SCAN", "starting_structure": "a measured one from the Crystallography Open Database"}, "ground_state": {"method": "r²SCAN", "program": "our DFT code", "energy_above_hull_meV_per_atom": 0, "magnetic_order": "none"}, "notes_on_the_results": {"notes": ["The remaining notes are on the crystal's structure and ground state.", "Learned potentials relaxed some other structures of this formula and put them higher, and DFT didn't calculate them, so one may still be lower."]}, "run_times": {"this_property": ["Our DFT code, r²SCAN single point with Bader charges (1 atom, 25×25×25 k-mesh): 2 s on 4 vCPUs (AMD EPYC)."]}}